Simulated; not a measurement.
{"formula": "NiSc2GeO6", "space_group": "R3", "property": "orbital make-up of the electronic states", "method": {"name": "r²SCAN+U (U = 2.4 eV on Ni), with Löwdin's projections of the states", "program": "our DFT code", "known_error": "In our tests on eleven compounds of Cr to Ni, VASP's U, which acts on other orbitals than our DFT code's, gave the d states 1 to 9 points more of the valence edge, in one made the lowest empty state another band's, and moved the d states' centre up by up to 0.4 eV and the anion's p down by up to 0.6 in the five where those were compared, while another choice of orbitals often changes a share by 10 to 60% of itself."}, "notes": ["Our DFT code projects the states on free atoms' orbitals, made orthogonal by Löwdin's method, and our own script averages over energy, so counts and shares are approximate.", "A shell's centre is the mean energy of the middle 80% of its filled states, over all its element's atoms, and its marks are the means around their 10% and 90% points. Its count includes its share of the bonds, so a formally empty shell has one too.", "What a shell has below the lowest energy that is counted, as in the 2s bands of N, O and F, is left out, so its count can be short.", "Energies are from the valence-band top, and states are counted down to −12 eV, or −17 for Ge 4s. A shell may have gaps between its marks, so its centre is a mean and needn't be a level. Weight in a distant band can pull a mark far out, and the centre too.", "The U lowers the filled states of the shell that it acts on and raises the empty ones, so these figures depend on its size.", "The shares of the highest filled and the lowest empty state are means over any states that are degenerate with them. Those within 0.3 eV can differ, since a flatter band nearby can outweigh that state.", "The rest of the states lies in shells that aren't named, such as most elements' outer s, or in no orbital, as between the atoms. Most metals' empty p shells aren't projected on, so their neighbours' counts and shares take in part of that weight.", "The d shell of Sc is wide enough to take in part of the neighbours' states, so its weight in the filled states can be too high.", "The remaining notes are on the crystal's structure and ground state.", "In our tests on oxides of divalent Mn or Ni, the gap in r²SCAN with a U was mostly too narrow, by up to 1.8 eV.", "r²SCAN+U can choose the wrong magnetic order, or give one to a crystal that really has none."], "values": {"filled_shells": {"Ni 3d": {"electrons_per_atom": 8.2, "centre_eV": -2.35, "lower_mark_eV": -4.7, "upper_mark_eV": -0.5}, "Sc 3d": {"electrons_per_atom": 1.1, "centre_eV": -2.77, "lower_mark_eV": -5.1, "upper_mark_eV": -0.9}, "Ge 4s": {"electrons_per_atom": 0.6, "centre_eV": -7.41, "lower_mark_eV": -7.7, "upper_mark_eV": -4.9}, "Ge 4p": {"electrons_per_atom": 0.9, "centre_eV": -4.49, "lower_mark_eV": -5.3, "upper_mark_eV": -2.3}, "O 2p": {"electrons_per_atom": 5.0, "centre_eV": -2.35, "lower_mark_eV": -5.1, "upper_mark_eV": -0.5}}, "shares_within_0.3_eV_of_the_valence_band_top_percent": {"O 2p": 74, "Ni 3d": 20, "Sc 3d": 3, "the rest": 3}, "shares_within_0.3_eV_of_the_conduction_band_bottom_percent": {"Ni 3d": 75, "O 2p": 9, "Sc 3d": 8, "Ge 4s": 3, "Ge 4p": 1, "the rest": 4}, "shares_of_the_highest_filled_state_percent": {"O 2p": 76, "Ni 3d": 20, "Sc 3d": 2, "the rest": 2}, "shares_of_the_lowest_empty_state_percent": {"Ni 3d": 72, "Sc 3d": 9, "O 2p": 8, "Ge 4s": 7, "the rest": 5}}, "structure": {"cell": {"a": 5.161, "c": 13.723}, "sites": [["Ni", "3a", 0, 0, 0], ["Sc", "3a", 0, 0, 0.2118], ["Sc", "3a", 0, 0, 0.713], ["Ge", "3a", 0, 0, 0.5048], ["O", "9b", -0.0001, 0.3719, 0.7711], ["O", "9b", 0.0153, 0.7204, 0.5978]], "relaxed_in": "r²SCAN+U (U = 2.4 eV on Ni)", "starting_structure": "a calculated one from the Alexandria database"}, "ground_state": {"method": "r²SCAN+U", "program": "our DFT code", "energy_above_hull_meV_per_atom": 67, "magnetic_order": "antiferromagnetic"}, "run_times": {"this_property": ["Our DFT code, r²SCAN+U single point with density of states (20 atoms, 6×6×6 k-mesh, 13×13×13 k-mesh for the density of states, spin-polarised): 2.3 min on 16 vCPUs (Intel Xeon)."]}}